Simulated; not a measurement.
{"formula": "Ca2ZnBi2", "space_group": "Cmc2_1", "property": "band gap", "method": {"name": "HSE06, without phonons or spin–orbit coupling, but for the values that name the coupling", "program": "dft"}, "notes": ["HSE06's band edges were sought on its k-mesh, at points where the ground state's bands lie at or near their edges, and where its own levels pointed to a narrower gap. So a place that symmetry doesn't fix is usually taken from those bands, and is only rough.", "The change that spin–orbit coupling makes to the gap is from HSE06 made self-consistent with it.", "In our tests on 16 gaps under 4 eV, HSE06 with the coupling was 0.2 eV narrower than measured on average, and it can be 1 eV narrower in an ionic crystal.", "Coordinates of k are in the reciprocal axes of the conventional cell."], "caution": "Some of these results are doubtful; see the notes after them.", "structure": {"cell": {"a": 4.629, "b": 17.256, "c": 7.296}, "sites": [["Ca", "4a", 0, 0.0162, 0], ["Ca", "4a", 0, 0.2028, 0.3004], ["Zn", "4a", 0, 0.4094, 0.1629], ["Bi", "4a", 0, 0.1697, 0.7613], ["Bi", "4a", 0, 0.429, 0.7758]], "relaxed_in": "r²SCAN+rVV10", "starting_structure": "a calculated one, made by putting other elements into a structure from the Materials Project or the Crystallography Open Database and relaxing it with the learned potential PET-OMat"}, "values": {"band_gap_eV": 0.38, "gap_type": "indirect", "valence_top_at": "near k = (0, 0.15, 0)", "conduction_bottom_at": "zone-boundary point k = (0, 1, 0)", "least_direct_gap_eV": 0.43, "least_direct_gap_at": "Γ", "band_gap_with_spin_orbit_eV": 0.0}, "ground_state": {"method": "r²SCAN+rVV10", "program": "dft", "energy_above_hull_meV_per_atom": 8, "band_gap_eV": 0.24, "band_gap_with_spin_orbit_eV": 0.0, "magnetic_order": "none"}, "notes_on_the_results": {"notes": ["With the coupling, any gap is under 0.05 eV."], "on_the_method": {"known_error": "In our tests on 27 semiconductors to which it gave under 1 eV, HSE06 missed the measured gap by 0.2 eV on average."}}, "run_times": {"this_property": ["HSE06 single point with band energies, 4 runs (10 atoms): from 19 s (36 k-points, bands at 3 k-points) to 35 s (36 k-points, bands at 4 k-points) on 16 vCPUs (AMD EPYC), summing to 1.9 min.", "HSE06+SOC single point with band energies (10 atoms, 36 k-points, bands at 1 k-point): 3.6 min on 32 vCPUs (AMD EPYC).", "Together these used 2.5 vCPU-hours."]}}